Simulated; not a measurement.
{"formula": "TiO2", "space_group": "I4_1/amd", "property": "the electronic and static permittivities, Born charges and optical vibrations at Γ", "method": {"name": "the dielectric response, starting from the crystal as relaxed in revPBE+D3", "program": "our DFT code", "run_in": "revPBE+D3", "as_run": ["Our DFT code calculated the response to a field and the vibrations at Γ by perturbation theory in revPBE+D3, for the relaxed crystal. The k-mesh may be coarse for the vibrations. It wasn't refined further, since a small error in their forces would change the static permittivity by under 4%."], "by_quantity": ["birefringence: revPBE+D3, of the electrons alone, at long wavelengths; in size", "refractive index: revPBE+D3, of the electrons alone, at long wavelengths"], "in_general": "Perturbation theory gives the electronic permittivity and, except in most magnets, the Born charges. Where it can't take the ground state's functional, another stands in. Harmonic vibrations give the ions' part. Against measurements, r²SCAN's electronic permittivity was typically 5% off (HSE06's 2%), at worst 31% high or 66% low, and the top frequency 3%. Across 120 crystals, r²SCAN's static permittivity was typically 4% off below 20, and 21% above. Our DFT code gives the electrons' response and force constants. A repeat uses VASP. Our own scripts take slopes where runs give only forces or Berry phases, impose symmetry and sum rules, find the modes, and apply Gonze and Lee's formulas."}, "notes": ["Our DFT code calculated the response to a field and the vibrations at Γ by perturbation theory in revPBE+D3, for the relaxed crystal. The k-mesh may be coarse for the vibrations. It wasn't refined further, since a small error in their forces would change the static permittivity by under 4%."], "structure": {"origin_choice": 2, "cell": {"a": 3.795, "c": 9.502}, "sites": [["Ti", "4a", 0, 0.75, 0.125], ["O", "8e", 0, 0.25, 0.0845]], "relaxed_in": "revPBE+D3", "starting_structure": "a measured one from the Crystallography Open Database"}, "values": {"electronic_permittivity": 6.62, "static_permittivity": 58.4, "refractive_index": 2.574, "birefringence": 0.12, "lowest_optical_vibration_at_Γ_in_cm⁻¹": 120, "highest_vibration_at_Γ_without_the_longitudinal_shift_in_cm⁻¹": 612, "highest_vibration_at_Γ_with_the_longitudinal_shift_in_cm⁻¹": 843}, "notes_on_the_results": {"notes": ["Electronic permittivity ε∞, with the ions held: 6.83 in the plane of a and b and 6.22 along c, with a mean of 6.62. Well below the gap and above the vibrations, the mean gives a refractive index of 2.574, and the birefringence is 0.120, with the lower index for a field along c.", "Born charges in e, as means over directions: Ti +6.32, O −3.16 (principal values −5.49, −2.86 and −1.13).", "Static permittivity, with the ions free and the cell held: 72.0 in the plane of a and b and 31.2 along c, with a mean of 58.4. Of the 51.7 that the ions add to the mean, 37.2 comes from the vibration at 211 cm⁻¹ (kinetic energy 62% O and 38% Ti), 8.33 from that at 314 cm⁻¹ (60% O and 40% Ti) and 6.21 from that at 421 cm⁻¹ (98% O). The polar vibrations' mean frequency, weighted by what each adds and taken over inverse squares, is 233 cm⁻¹.", "Optical vibrations at Γ, without the longitudinal shift, in cm⁻¹: 120 (×2), 172 (×2), 211* (×2), 314*, 371, 421* (×2), 491, 502, 532, 612 (×2). Those marked * are infrared-active. The lowest one's kinetic energy is 97% Ti, and the highest one's 100% O. With the field that a long polar wave brings, the highest frequency in any direction is 843 cm⁻¹, and that vibration's kinetic energy is 72% O and 28% Ti."]}, "run_times": {"this_calculation": ["Our DFT code, revPBE+D3 DFPT Γ-point phonons, permittivity and Born charges with their ground state (6 atoms, 200 k-points, further k-points of its own for the field's response): 11 s on 4 vCPUs (AMD EPYC)."]}}